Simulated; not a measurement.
{"step": "Me-amd* → CH3NC(CH3)NCH2* + H*", "covered_by": "O*, 4 in the cell, or 3.0 a nm²", "abbreviations": {"Me-amd": "N,N'-dimethylacetamidinate, C4H9N2"}, "face": "Ru(10-15)", "about": "Part of a network of reactions for the thermal atomic layer deposition of Ru on itself. The slab was cut from the crystal at rev-vdW-DF2's lattice (a = 2.711, c = 4.276 Å), and is 7.2 Å thick, with its lowest 50% of atoms held. It has narrow (0001) terraces, between steps of both close-packed sorts. In rev-vdW-DF2's tests of this slab with Cl, CO and an adatom, a finer k-mesh than the energies' moved an energy of adsorption by up to 0.01 eV (0.6%), a wider cell (where the site was the same) by 0.01 eV (0.6%), and more held layers by 0.13 eV (7.0%), where the percentages are of those energies' mean size.", "method": "Plane-wave PAW DFT in our DFT code. rev-vdW-DF2 made the structures and vibrations, from starts that learned potentials proposed, and r²SCAN+rVV10, optB88-vdW and RPBE are single points on those structures. optB88-vdW is close kin to rev-vdW-DF2, so their agreement shows little. RPBE has no dispersion, so it binds large fragments too weakly, to the slab and to each other. A star marks what is adsorbed. Energies are electronic, with no zero-point energy unless they say so. PET-MAD ran with D3 dispersion. The slab is Ru80, with its lowest 40 atoms held, in a cell of 1.35 nm² by 25 Å, with a dipole correction. Its k-mesh is 2×2 shifted for structures and 3×3 for energies, which are extrapolated from a Gaussian smearing of 0.2 eV. Each energy had a search for lower electronic states. rev-vdW-DF2's also tested for a magnet, and the other methods have spin only where it found one. In a bond or a structure the slab's atoms are marked (s) and the layer's (l), and z is from the slab's highest atom under the layer alone. Atoms count as bonded within 1.22 times the sum of their covalent radii plus 0.1 Å, and hollows of different stacking aren't told apart. Wavenumbers are with the slab held still, so by the reduced mass the stretch of a bond to one of its atoms is too low, by up to about half where that atom is much the lighter. The layer is held still too, so the stretch of a heavy atom's bond to one of its light atoms can be several times too low. The layer's copies are spectators, and whatever the equation names is added to them. Every structure has that same count, which stay whole on the slab but are arranged anew, and its energy is taken against the layer alone, as its own search arranged it, which needn't be the lowest way. What is added can squeeze the spectators into the rest of a small cell, which can cost more than on a wide face at this coverage. Only a metal atom that is added, bare or in a complex, may bond to spectators, and not if one of its ligands is their like. Any other bond to one counts as another species, and so as another step. Whether such a layer would form, or last at a process's temperature, isn't tested here. Each reactant and product is at its lowest found, in a cell of its own with the whole layer.", "the_layer_alone_in_rev-vdW-DF2": {"copies_by_their_bonds": {"O to 3 Ru": 2, "O to 2 Ru": 2}}, "search": "The learned potential PET-MAD began 18 scans and 40 guesses with the bonds half made, tried tops in 112 further arrangements of the spectators, and refined the lowest. DFT tried 2 of its lowest paths, and a lower one may exist. Moves between sites, of the spectators too, are taken to be faster than the step.", "known_errors": ["Against 15 barriers of small molecules on Ru, Rh, Ir and NiAl, derived from measurements (three are those of functionals that match molecular beams, one of them RPBE), the mean absolute error was 0.41 eV (46% of the mean size) in rev-vdW-DF2, 0.50 (55%) in r²SCAN+rVV10, 0.35 (39%) in optB88-vdW and 0.16 (18%) in RPBE. On average rev-vdW-DF2 put the 7 from the gas 0.56 eV (77%) too low, the 5 splittings on the surface 0.29 eV (31%) too low and the 3 recombinations 0.28 eV (22%) too high. In rev-vdW-DF2, 29 differences between them of over 0.2 eV (0.87 on average) were 58% off, and 86% had the right sign. So rev-vdW-DF2 missed our pass mark (0.2 eV and 25%, with differences under 50% off and 85% right in sign). RPBE met it. Trends between faces are barely tested. No measured case had a halogen, a precursor or a large ligand, or was on Mo or a silicide.", "That check is of clean faces. Among spectators only two values were checked, water's binding among O on Ru and CO's barrier to burning among O on Rh (with 0.44 of a layer, against the measured 0.5), and the mean absolute error was 0.18 eV (20% of the mean size) in rev-vdW-DF2, 0.33 (37%) in r²SCAN+rVV10, 0.18 (21%) in optB88-vdW and 0.27 (30%) in RPBE. These are too few for a pass.", "A lower arrangement may exist. A fragment that is no step's reactant has seldom had such a start.", "Of 161 random states and tops on covered faces, a search twice as long from another seed found one lower by over 0.1 eV for 29 (18%), by 1.12 eV at most, and only a higher one for 25. It found one for 1 of the 2 that had none.", "In 14 random cases with no spin in the narrower cells, VASP's r²SCAN+rVV10 gave the saddles' heights over their two ends within 0.008 eV of this program's on average (1.0% of their mean size), and 0.04 eV at worst."], "outcome": "The top is a saddle that was converged on DFT's forces, with a negative curvature along its mode. DFT relaxations from its two sides gave the structures before and after it. Those could stop at 0.05 eV/Å, so either may be a shelf and no true minimum.", "top_above_the_reactants_eV": {"covered": {"rev-vdW-DF2": 0.56, "r²SCAN+rVV10": 0.59, "optB88-vdW": 0.67, "RPBE": 0.58, "range": "0.11 eV, 18% of their mean size (0.11 eV without RPBE)"}, "clean": {"rev-vdW-DF2": 0.67, "r²SCAN+rVV10": 0.7, "optB88-vdW": 0.77, "RPBE": 0.85}}, "top_above_the_products_eV": {"covered": {"rev-vdW-DF2": 0.67, "r²SCAN+rVV10": 0.71, "optB88-vdW": 0.59, "RPBE": 0.01, "range": "0.70 eV, 141% of their mean size (0.12 eV without RPBE)"}, "clean": {"rev-vdW-DF2": 0.83, "r²SCAN+rVV10": 0.89, "optB88-vdW": 0.87, "RPBE": 0.94}}, "reaction_energy_eV": {"covered": {"rev-vdW-DF2": -0.11, "r²SCAN+rVV10": -0.13, "optB88-vdW": 0.08, "RPBE": 0.57, "range": "0.70 eV, 315% of their mean size (0.21 eV without RPBE)", "signs": "differ"}, "clean": {"rev-vdW-DF2": -0.16, "r²SCAN+rVV10": -0.19, "optB88-vdW": -0.1, "RPBE": -0.09}}, "rise_of_the_top_from_the_clean_face_eV": {"rev-vdW-DF2": 0.25, "r²SCAN+rVV10": 0.27, "optB88-vdW": 0.25, "RPBE": 0.26, "range": "0.02 eV, 8% of their mean size (0.02 eV without RPBE)", "signs": "agree"}, "rates": {"about": "By transition-state theory, at kT/h over the highest in free energy of the top and the two sides, with no tunnelling, diffusion or count of equivalent paths. Where two fragments meet, a constant is per site, and is to be multiplied by both coverages. The adsorbate's atoms vibrate harmonically on a rigid slab, with imaginary modes and those under 50 cm⁻¹ raised to that, which understates the entropy of what is loosely bound. They leave out the layer's own vibrations and the entropy of its arrangements.", "°C": [200, 300, 400], "forward": {"rev-vdW-DF2_zero_point_change_to_the_top_eV": -0.17, "rev-vdW-DF2_prefactor_over_the_top_at_300_°C_per_s": "5.7e+12", "log10_rate_constant_per_s": {"rev-vdW-DF2": [8.6, 9.4, 9.9], "r²SCAN+rVV10": [8.3, 9.1, 9.7], "optB88-vdW": [7.3, 8.3, 9.1], "RPBE": [7.3, 8.1, 8.7], "range": [1.3, 1.3, 1.2], "range_without_RPBE": [1.3, 1.1, 0.8]}}, "backward": {"rev-vdW-DF2_zero_point_change_to_the_top_eV": 0.01, "rev-vdW-DF2_prefactor_over_the_top_at_300_°C_per_s": "1.9e+14", "log10_rate_constant_per_s": {"rev-vdW-DF2": [7.0, 8.3, 9.2], "r²SCAN+rVV10": [6.5, 7.9, 8.9], "optB88-vdW": [7.8, 9.0, 9.9], "RPBE": [13.0, 13.1, 13.1], "range": [6.5, 5.2, 4.2], "range_without_RPBE": [1.3, 1.1, 1.0]}}}, "in_rev-vdW-DF2": {"apart": {"Me-amd*": "N to 1 Ru (×2)", "CH3NC(CH3)NCH2*": "C to 1 Ru (×2); N to 2 Ru (×2)", "H*": "H to 2 Ru"}, "along_the_path": {"before": {"eV_against_the_top_on_the_structures_mesh": -0.5, "parting_C1–H2_Å": 1.1, "bonded": "N to 1 Ru (×2)"}, "top": {"eV_against_the_top_on_the_structures_mesh": 0.0, "parting_C1–H2_Å": 1.51, "bonded": "C to 1 Ru; H to 1 Ru; N to 1 Ru (×2)"}, "after": {"eV_against_the_top_on_the_structures_mesh": -0.54, "parting_C1–H2_Å": 2.45, "bonded": "C to 1 Ru; H to 2 Ru; N to 1 Ru (×2)"}}, "at_the_top": {"bonds_to_the_slab_Å": {"C1–Ru(s)": [2.35], "H2–Ru(s)": [1.71], "N5–Ru(s)": [1.98], "N11–Ru(s)": [2.08]}, "own_bonds_Å": {"C1–N5": 1.43, "N5–C6": 1.35, "C6–C7": 1.5, "C6–N11": 1.33, "N11–C12": 1.46}, "bader_charge_e": -0.34, "bader_charges_e": {"C1": 0.23, "N5": -1.11, "C6": 1.03, "C7": 0.02, "N11": -1.07, "C12": 0.32}, "work_function_eV": {"the_layer_alone": 5.48, "with_it": 4.54}, "wavenumbers_cm-1": "973i 42 80 116 124 131 158 228 244 303 327 380 441 522 542 608 679 703 849 970 1000 1019 1064 1067 1120 1150 1163 1351 1372 1381 1391 1410 1423 1433 1444 1468 1670 2901 2930 2952 2973 2988 3001 3004 3065", "to_the_nearest_spectators_Å": ["N11–O(l) 3.03", "C1–O(l) 3.41", "H15–O(l) 4.21"], "structure_Å": "C1 0.00 0.00 1.76; H2 -0.50 -0.67 0.50; H3 -0.96 -0.35 2.17; H4 0.84 -0.39 2.36; N5 0.07 1.40 1.52; C6 -0.59 2.39 2.16; C7 -1.47 2.08 3.34; H8 -2.49 2.44 3.15; H9 -1.10 2.58 4.24; H10 -1.51 1.01 3.54; N11 -0.44 3.63 1.71; C12 -1.15 4.70 2.42; H13 -0.73 5.67 2.11; H14 -1.04 4.62 3.51; H15 -2.22 4.71 2.16; Ru(s) 1.08 -0.94 -0.11; Ru(s) 0.97 1.68 -0.22; Ru(s) 0.44 4.21 -0.07; O(l) 1.47 5.74 0.68; O(l) 2.41 -2.18 0.74; O(l) -6.33 4.99 1.24"}}, "run_times": ["a search for a fragment's layers with the learned potential PET-MAD (112 atoms): 3,385 s on 16 vCPUs (AMD EPYC).", "anneals by molecular dynamics, and relaxations with a learned potential, and not DFT (84 atoms): 159 s on one shared H100.", "relaxations with a learned potential, and not DFT (84 atoms): 1 s on one shared H100.", "rev-vdW-DF2 relaxation of a slab in our DFT code, 4 runs (84 atoms): 82 to 106 s each on 16 vCPUs (AMD EPYC).", "rev-vdW-DF2 single point on a slab in our DFT code, with a search for lower electronic states, 4 runs (84 to 99 atoms): 58 to 1,255 s each on 16 vCPUs (AMD EPYC, Intel Xeon).", "a search for a fragment's poses with the learned potential PET-MAD (95 atoms): 1,066 s on 16 vCPUs (Intel Xeon).", "a search for a step's saddles with the learned potential PET-MAD, 2 runs (95 to 99 atoms): 951 to 1,434 s each on 16 vCPUs (AMD EPYC, Intel Xeon).", "a search for a fragment's poses among spectators with the learned potential PET-MAD (99 atoms): 484 s on 16 vCPUs (Intel Xeon).", "rev-vdW-DF2 search for a saddle and its ends in our DFT code, with the learned potential PET-MAD choosing the steps (99 atoms): 1,885 s on 16 vCPUs (Intel Xeon).", "r²SCAN+rVV10 single point on a slab in our DFT code, with a search for lower electronic states, 2 runs (84 to 99 atoms): 459 to 461 s each on 16 vCPUs (AMD EPYC, Intel Xeon).", "optB88-vdW single point on a slab in our DFT code, with a search for lower electronic states, 2 runs (84 to 99 atoms): 81 to 88 s each on 16 vCPUs (AMD EPYC).", "RPBE single point on a slab in our DFT code, with a search for lower electronic states, 2 runs (84 to 99 atoms): 154 to 186 s each on 16 vCPUs (Intel Xeon).", "rev-vdW-DF2 force constants of an adsorbate by finite differences in our DFT code, 3 runs (99 atoms): 1,061 to 2,562 s each on 16 vCPUs (Intel Xeon)."]}